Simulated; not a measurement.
{"material": "amorphous W₅₂B₂₀P₁₉Si₉", "family": "amorphous metals", "design": {"base": "W", "second": "P", "second_percent": 19, "third": "Si", "third_percent": 9, "fourth": "B", "fourth_percent": 20}, "nominal_atomic_percent": {"B": 20.0, "P": 19.0, "Si": 9.0, "W": 52.0}, "method": "One cell of this glass, which learned potentials quenched from the melt and DFT then relaxed. One cell's values scatter about the glass's. So fast a quench leaves more disorder than a real glass has, and the composition may really crystallise or unmix. VASP then calculated the cells in r²SCAN at one k-point, without spin. A cell counts as relaxed if no force is over 0.15 eV/Å. For the moduli, our DFT code relaxed the atoms of this cell further, to a tolerance of 0.01 eV/Å, in r²SCAN at one k-point, at VASP's volume and with spin treated as in VASP. No atom moved by more than 0.02 Å. Our DFT code then relaxed the atoms again under each of six strains, at ±1%. A cell gives no moduli if an atom then moves by over 0.15 Å. One k-point is coarse for a metal, so a finer mesh could move the moduli either way. The moduli are Voigt's averages, an upper bound. Neighbours are counted within the mean of their solid-angle shells (but within 0.4 Å of the sum of their covalent radii for a pair of B or P with B, Si, P or Ge), and their means are over the atoms. The mean bond length averages each kind of bond's median. The formation energy is from the elements' crystals and molecules, whose runs had their own cutoff and k-meshes, with no correction.", "check_against_measurements": {"summary": "Against measurements on amorphous metals, this method's mean error, and its root-mean-square error in a change, were: density 3% high and 9% (31 cases); Young's modulus 9% low and 17% (58 cases, and 2 with no value). Over amorphous materials of all sorts, they were 1% high and 2% for 50 bond lengths, and 1% high and 13% for 53 coordination numbers. No formation energy or thermal conductivity was compared. Magnetisations were compared almost only for alloys rich in Fe, Co and Ni. The spins start parallel, so a dilute alloy can keep a moment here and really be no ferromagnet, as Co₄₅Y₅₅ did, with 0.12 T. Moduli for which DFT relaxed the atoms under strain, as here, weren't compared with measurements. In those that were, a learned potential proposed how the atoms shift, which relaxes them less fully, and so gives stiffer values. So this record's method is probably further below measured moduli, on average, than that comparison shows.", "properties": {"density": {"bar": "missed, with an error in a change of 9%, against a bar of 5.5% and 80% for predicting no change", "least_change_taken_as_resolved": "10%"}, "Young's modulus": {"bar": "unchecked", "least_change_taken_as_resolved": "22%"}}}, "atoms_in_the_cell": {"B": 19, "P": 19, "Si": 9, "W": 51}, "density_g_per_cm3": 12.982, "youngs_modulus_gpa": 206.443, "mean_coordination": 10.245, "mean_bond_length_angstrom": 2.616, "formation_energy_ev_per_atom": 0.059, "bulk_modulus_gpa": 216.734, "shear_modulus_gpa": 76.959, "failures": [], "structure_from_the_learned_potential": {"cubic_cell_side_angstrom": 11.023, "positions_angstrom": {"B": [[6.609, 3.453, 0.501], [6.474, 0.813, 8.014], [2.167, 0.257, 0.371], [3.445, 6.748, 8.88], [7.777, 6.222, 2.054], [5.99, 2.715, 5.283], [7.234, 2.617, 2.142], [0.844, 6.157, 2.634], [1.448, 9.947, 6.873], [5.923, 6.717, 7.153], [9.879, 3.489, 3.36], [1.252, 1.708, 0.1], [1.427, 5.263, 1.272], [1.531, 8.274, 6.555], [9.033, 2.237, 2.311], [0.191, 5.712, 5.21], [2.137, 10.892, 8.049], [3.134, 10.121, 10.391], [1.928, 8.99, 3.001]], "P": [[9.133, 9.127, 5.508], [6.055, 9.402, 3.227], [0.571, 4.587, 9.112], [4.064, 5.409, 10.304], [9.396, 0.413, 9.258], [1.382, 2.034, 4.348], [8.562, 10.093, 0.703], [10.924, 8.314, 9.938], [5.38, 4.126, 8.493], [7.981, 3.769, 9.957], [3.765, 3.93, 1.974], [7.686, 7.75, 9.926], [5.108, 6.921, 1.823], [8.71, 4.232, 6.634], [3.242, 4.724, 5.748], [1.184, 10.772, 2.714], [7.726, 1.309, 4.99], [9.6, 6.557, 8.033], [1.656, 2.714, 6.908]], "Si": [[10.94, 8.049, 2.663], [9.498, 2.395, 7.72], [9.711, 10.161, 3.252], [6.989, 6.168, 3.987], [10.63, 5.352, 0.28], [4.449, 0.551, 3.471], [3.927, 9.443, 6.719], [6.265, 9.888, 7.266], [5.169, 10.812, 10.923]], "W": [[2.717, 0.598, 5.867], [6.031, 4.538, 2.426], [8.237, 8.166, 3.334], [4.215, 2.629, 6.915], [8.85, 6.392, 5.702], [10.364, 2.625, 10.087], [7.982, 8.262, 7.608], [2.373, 1.841, 9.034], [7.987, 1.533, 0.222], [4.335, 0.045, 8.521], [10.764, 3.635, 5.522], [0.584, 10.85, 9.765], [10.497, 0.607, 1.279], [9.983, 1.4, 4.187], [0.203, 3.264, 1.676], [8.653, 4.252, 1.295], [0.193, 0.757, 7.139], [7.946, 3.658, 4.333], [10.595, 8.951, 7.658], [0.766, 6.292, 7.243], [2.635, 7.16, 2.066], [6.455, 8.724, 0.932], [7.02, 2.73, 7.159], [1.889, 4.51, 3.649], [1.305, 9.112, 0.681], [5.551, 0.54, 5.684], [1.666, 6.444, 10.361], [5.203, 1.918, 1.417], [7.222, 10.384, 9.588], [3.635, 10.067, 1.665], [6.042, 8.053, 5.389], [8.455, 0.095, 6.947], [0.672, 9.756, 4.843], [2.877, 4.643, 8.245], [3.791, 9.124, 4.287], [9.928, 5.73, 3.302], [4.13, 2.956, 4.219], [7.519, 0.312, 2.661], [5.373, 8.08, 8.732], [5.834, 4.936, 5.843], [2.483, 3.688, 10.986], [2.325, 8.724, 8.701], [4.28, 6.165, 3.939], [2.403, 1.726, 2.129], [3.613, 6.981, 6.615], [9.189, 7.487, 0.797], [5.717, 2.067, 9.746], [6.469, 5.962, 0.023], [7.374, 5.528, 8.277], [3.933, 7.925, 10.908], [1.612, 7.232, 4.567]]}}, "structure_relaxed_by_dft": {"cubic_cell_side_angstrom": 11.006, "positions_angstrom": {"B": [[6.59, 3.471, 0.519], [6.495, 0.832, 8.007], [2.176, 0.209, 0.332], [3.4, 6.726, 8.875], [7.586, 6.353, 1.928], [6.029, 2.71, 5.265], [7.219, 2.612, 2.146], [0.778, 6.124, 2.555], [1.447, 9.942, 6.877], [6.016, 6.674, 7.089], [9.84, 3.53, 3.372], [1.242, 1.674, 0.095], [1.442, 5.166, 1.298], [1.5, 8.257, 6.546], [9.036, 2.285, 2.298], [0.593, 5.484, 5.246], [2.152, 10.868, 8.072], [3.143, 10.037, 10.371], [1.905, 9.002, 2.978]], "P": [[9.14, 9.142, 5.563], [6.069, 9.397, 3.221], [0.553, 4.58, 9.057], [3.996, 5.394, 10.331], [9.359, 0.441, 9.192], [1.449, 2.004, 4.302], [8.478, 10.249, 0.646], [10.85, 8.282, 9.947], [5.417, 4.093, 8.575], [8.041, 3.848, 10.011], [3.757, 3.851, 1.919], [7.787, 7.654, 9.985], [5.051, 6.876, 1.804], [8.746, 4.358, 6.55], [3.296, 4.697, 5.723], [1.104, 10.74, 2.679], [7.689, 1.377, 4.963], [9.589, 6.547, 7.828], [1.692, 2.608, 6.886]], "Si": [[10.86, 8.016, 2.747], [9.503, 2.475, 7.666], [9.686, 10.141, 3.267], [6.819, 6.25, 3.834], [10.649, 5.133, 0.184], [4.458, 0.555, 3.447], [3.908, 9.426, 6.713], [6.257, 9.891, 7.221], [5.24, 10.74, 10.928]], "W": [[2.717, 0.562, 5.867], [5.989, 4.465, 2.444], [8.238, 8.16, 3.347], [4.241, 2.693, 6.927], [8.33, 6.585, 5.662], [10.369, 2.605, 10.052], [7.982, 8.301, 7.67], [2.421, 1.799, 9.057], [7.986, 1.63, 0.205], [4.369, 0.014, 8.531], [10.833, 3.522, 5.5], [0.574, 10.805, 9.738], [10.39, 0.626, 1.26], [9.955, 1.403, 4.178], [0.176, 3.23, 1.704], [8.635, 4.345, 1.395], [0.177, 0.752, 7.17], [7.936, 3.733, 4.338], [10.591, 9.026, 7.701], [0.82, 6.294, 7.261], [2.589, 7.172, 2.072], [6.616, 8.565, 0.949], [7.039, 2.797, 7.17], [1.888, 4.483, 3.634], [1.28, 9.072, 0.678], [5.513, 0.589, 5.684], [1.618, 6.45, 10.392], [5.191, 1.882, 1.424], [7.243, 10.262, 9.538], [3.631, 10.071, 1.653], [5.936, 8.113, 5.406], [8.432, 0.138, 6.895], [0.669, 9.778, 4.853], [2.855, 4.649, 8.279], [3.733, 9.179, 4.255], [10.019, 5.712, 3.63], [4.145, 2.935, 4.17], [7.547, 0.34, 2.639], [5.343, 8.009, 8.66], [5.834, 4.923, 5.74], [2.436, 3.668, 10.988], [2.341, 8.694, 8.687], [4.228, 6.256, 3.96], [2.395, 1.667, 2.099], [3.63, 6.965, 6.62], [9.372, 7.282, 0.824], [5.697, 2.037, 9.751], [6.354, 5.908, 10.969], [7.35, 5.552, 8.31], [3.968, 7.898, 10.875], [1.565, 7.255, 4.566]]}}, "run_times": ["tight r²SCAN relaxation in our DFT code, 5 runs (98 to 102 atoms): 21 to 40 s each on 16 vCPUs (AMD EPYC).", "r²SCAN relaxations in our DFT code at a strain of each sign, 11 runs (98 to 102 atoms): 38 to 128 s each on 16 vCPUs (AMD EPYC, Intel Xeon)."]}